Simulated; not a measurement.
{"step": "SiF3I* → SiF3* + I*", "face": "TaSi₂(10-12)", "about": "Part of a network of reactions for the thermal atomic layer deposition of TaSi2 on itself. The slab was cut from the crystal at rev-vdW-DF2's lattice (a = 4.800, c = 6.586 Å), and is 7.6 Å thick, with its lowest 52% of atoms held and Si outermost. In rev-vdW-DF2 it had the lowest surface energy of 24 endings of 6 low-index faces that aren't polar, each in its smallest cell, at chemical potentials midway between those of the film's equilibria with its two neighbouring solids. In rev-vdW-DF2's tests of this slab with Cl, CO and an adatom, a finer k-mesh than the energies' moved an energy of adsorption by up to 0.009 eV (0.6%), a wider cell (where the site was the same) by 0.01 eV (0.7%), and more held layers by 0.06 eV (3.8%), where the percentages are of those energies' mean size.", "method": "Plane-wave PAW DFT in our DFT code. rev-vdW-DF2 made the structures and vibrations, from starts that learned potentials proposed, and r²SCAN+rVV10, optB88-vdW and RPBE are single points on those structures. optB88-vdW is close kin to rev-vdW-DF2, so their agreement shows little, and RPBE has no dispersion, so it binds large fragments too weakly. A star marks what is adsorbed. Each fragment is alone in its cell on a clean face, where a film that grows is crowded and rough. Energies are electronic, with no zero-point energy unless they say so. The slab is Ta27Si60, with its lowest 45 atoms held, in a cell of 1.53 nm² by 25 Å, with a dipole correction. Its k-mesh is 2×2 shifted for structures and 3×3 shifted for energies, which are extrapolated from a Gaussian smearing of 0.2 eV. Each energy had a search for lower electronic states. rev-vdW-DF2's also tested for a magnet, and the other methods have spin only where it found one. Wavenumbers are with the slab held still, so by the reduced mass the stretch of a bond to one of its atoms is too low, by up to about half where that atom is much the lighter. Reactants and products are each at their lowest found, and apart, from runs that aren't among those timed here. For a metal complex that any cycle doses, a whole silane, H2, O2, O3 and N2O, that is only among the forms in which it lands from the gas. Free molecules and solids were relaxed in rev-vdW-DF2 too, in cells and meshes of their own, and each method has one cutoff for them and the slab. Atoms count as bonded within 1.22 times the sum of their covalent radii plus 0.1 Å, and hollows of different stacking aren't told apart.", "search": "The learned potential PET-MAD began 18 scans and 40 guesses with the bonds half made, and refined the lowest, which it also tried at 24 other places. Another learned potential climbed from 32 copies of the lowest tops. DFT tried 3 of the lowest paths, and a lower one may exist. Moves between sites and conformers are taken to be faster than the step. One calculator jumped between all these structures, which is the likely cause of any warning on its trajectory's energy.", "known_errors": ["Against 15 barriers of small molecules on Ru, Rh, Ir and NiAl, derived from measurements (three are those of functionals that match molecular beams, one of them RPBE), the mean absolute error was 0.41 eV (46% of the mean size) in rev-vdW-DF2, 0.50 (55%) in r²SCAN+rVV10, 0.35 (39%) in optB88-vdW and 0.16 (18%) in RPBE. On average rev-vdW-DF2 put the 7 from the gas 0.56 eV (77%) too low, the 5 splittings on the surface 0.29 eV (31%) too low and the 3 recombinations 0.28 eV (22%) too high. In rev-vdW-DF2, 29 differences between them of over 0.2 eV (0.87 on average) were 58% off, and 86% had the right sign. So rev-vdW-DF2 missed our pass mark (0.2 eV and 25%, with differences under 50% off and 85% right in sign). RPBE met it. Trends between faces are barely tested. No measured case had a halogen, a precursor or a large ligand, or was on Mo or a silicide.", "A random 162 steps were searched again on PET-MAD alone, about three times as hard and from another seed. In rev-vdW-DF2 its top was over 0.1 eV lower (about 14% of a typical barrier) in 24, and that much higher in 11. Only 10 of the lower ones were converged saddles that lead to the products, and those were at most 0.5 eV lower.", "As a test of the program alone, VASP made r²SCAN+rVV10 single points on the same structures for 1099 steps of smaller fragments without spin. Its barriers differed from our DFT code's by a mean 0.004 eV (0.6% of their mean size), and by at most 0.03."], "outcome": "The top is a saddle that was converged on DFT's forces, with a negative curvature along its mode. DFT relaxations from its two sides gave the structures before and after it. Those could stop at 0.05 eV/Å, so either may be a shelf and no true minimum.", "top_above_the_reactants_eV": {"rev-vdW-DF2": 0.23, "r²SCAN+rVV10": 0.29, "optB88-vdW": 0.28, "RPBE": 0.54, "range": "0.31 eV, 93% of their mean size (0.06 eV without RPBE)"}, "top_above_the_free_molecule_eV": {"rev-vdW-DF2": -0.12, "r²SCAN+rVV10": -0.08, "optB88-vdW": -0.16, "RPBE": 0.69, "range": "0.85 eV, 324% of their mean size (0.08 eV without RPBE)", "signs": "differ, but only by RPBE's"}, "reaction_energy_eV": {"rev-vdW-DF2": -1.33, "r²SCAN+rVV10": -1.34, "optB88-vdW": -1.26, "RPBE": -0.78, "range": "0.56 eV, 48% of their mean size (0.08 eV without RPBE)", "signs": "agree"}, "rates": {"about": "By transition-state theory, at kT/h over the highest in free energy of the top and the two sides, with no tunnelling, diffusion or count of equivalent paths. Where two fragments meet, a constant is per site, and is to be multiplied by both coverages. The adsorbate's atoms vibrate harmonically on a rigid slab, with imaginary modes and those under 50 cm⁻¹ raised to that, which understates the entropy of what is loosely bound.", "°C": [200, 300, 400], "forward": {"rev-vdW-DF2_zero_point_change_to_the_top_eV": -0.02, "rev-vdW-DF2_prefactor_over_the_top_at_300_°C_per_s": "2.0e+12", "log10_rate_constant_per_s": {"rev-vdW-DF2": [10.1, 10.5, 10.8], "r²SCAN+rVV10": [9.4, 9.9, 10.3], "optB88-vdW": [9.5, 10.0, 10.4], "RPBE": [6.7, 7.7, 8.4], "range": [3.4, 2.8, 2.4], "range_without_RPBE": [0.7, 0.6, 0.5]}}, "backward": {"rev-vdW-DF2_zero_point_change_to_the_top_eV": 0.0, "rev-vdW-DF2_prefactor_over_the_top_at_300_°C_per_s": "4.8e+12", "log10_rate_constant_per_s": {"rev-vdW-DF2": [-3.9, -1.0, 1.1], "r²SCAN+rVV10": [-4.7, -1.6, 0.5], "optB88-vdW": [-3.7, -0.8, 1.2], "RPBE": [-1.3, 1.1, 2.8], "range": [3.4, 2.7, 2.3], "range_without_RPBE": [1.0, 0.8, 0.7]}}, "from_the_gas": {"about": "Of an ideal gas that is trapped at every collision, and then either leaves or takes this step, on 15 sites a nm².", "collisions_per_site_and_s_at_10_Pa": [5500.0, 5000.0, 4600.0], "log10_chance_per_collision": {"rev-vdW-DF2": [-3.1, -3.1, -3.1], "r²SCAN+rVV10": [-3.4, -3.4, -3.3], "optB88-vdW": [-2.6, -2.7, -2.8], "RPBE": [-11.7, -10.2, -9.1], "range": [9.1, 7.5, 6.3], "range_without_RPBE": [0.8, 0.7, 0.5]}}}, "in_rev-vdW-DF2": {"apart": {"SiF3I*": "no bond to the slab", "SiF3*": "Si to 1 Ta", "I*": "I to 1 Si and 2 Ta"}, "along_the_path": {"before": {"eV_against_the_top_on_the_structures_mesh": -0.17, "parting_Si2–I5_Å": 2.41, "bonded": "no bond to the slab"}, "top": {"eV_against_the_top_on_the_structures_mesh": 0.0, "parting_Si2–I5_Å": 2.58, "bonded": "I to 1 Ta"}, "after": {"eV_against_the_top_on_the_structures_mesh": -1.44, "parting_Si2–I5_Å": 4.05, "bonded": "Si to 1 Si; I to 1 Si and 1 Ta"}}, "at_the_top": {"bonds_to_the_slab_Å": {"I5–Ta(s)": [3.01]}, "own_bonds_Å": {"F1–Si2": 1.6, "Si2–F3": 1.59, "Si2–F4": 1.59, "Si2–I5": 2.58}, "bader_charge_e": -0.17, "bader_charges_e": {"F1": -0.84, "Si2": 2.69, "F3": -0.86, "F4": -0.86, "I5": -0.3}, "work_function_eV": {"clean": 4.94, "with_it": 5.05}, "d_band_centre_of_the_bonded_atoms_when_clean_eV": 0.61, "largest_move_of_a_slab_atom_Å": 0.15, "wavenumbers_cm-1": "64i 24 32 47 58 80 123 139 159 252 312 406 771 888 922", "structure_Å": "F1 0.00 0.00 4.29; Si2 -0.22 -0.45 2.78; F3 -0.13 -2.04 2.80; F4 -1.70 0.03 2.43; I5 1.75 0.86 1.75; Ta(s) 2.23 0.18 -1.14"}}, "notes": ["SiF3I* is taken as it lands from the gas, with no full bond from its Si to the slab. A form with one may be much lower, and may be the one in which it lands on another face.", "In RPBE the reactant lies above the free molecule at this structure, so that method's rates here mean little."], "notes_on_the_results": {"doubts": ["I* moves an atom of the slab by 1.39 Å, so it doesn't simply lie on the face as that was cut."]}, "run_times": ["a search for a fragment's poses with the learned potential PET-MAD (92 atoms): 763 s on 16 vCPUs (Intel Xeon).", "a search for a step's saddles with the learned potential PET-MAD (92 atoms): 1,387 s on 16 vCPUs (Intel Xeon).", "rev-vdW-DF2 search for a saddle and its ends in our DFT code, with the learned potential PET-MAD choosing the steps, 2 runs (92 atoms): 658 to 1,498 s each on 16 vCPUs (AMD EPYC, Intel Xeon).", "rev-vdW-DF2 relaxation of a slab in our DFT code (87 atoms): 36 s on 16 vCPUs (AMD EPYC).", "rev-vdW-DF2 single point on a slab in our DFT code, with a search for lower electronic states, 3 runs (87 to 92 atoms): 24 to 578 s each on 16 vCPUs (AMD EPYC).", "r²SCAN+rVV10 single point on a slab in our DFT code, with a search for lower electronic states, 2 runs (87 to 92 atoms): 135 to 219 s each on 16 vCPUs (AMD EPYC).", "optB88-vdW single point on a slab in our DFT code, with a search for lower electronic states, 2 runs (87 to 92 atoms): 43 to 101 s each on 16 vCPUs (AMD EPYC, Intel Xeon).", "RPBE single point on a slab in our DFT code, with a search for lower electronic states, 2 runs (87 to 92 atoms): 48 to 160 s each on 16 vCPUs (AMD EPYC, Intel Xeon).", "searches for saddles and their ends with a learned potential, and not DFT (92 atoms): 16 s on one shared H100.", "rev-vdW-DF2 force constants of an adsorbate by finite differences in our DFT code (92 atoms): 1,313 s on 16 vCPUs (Intel Xeon)."]}